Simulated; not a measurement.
{"formula": "Cu(HSeO3)2·2H2O", "space_group": "P2_1/c", "property": "magnetic ground state among collinear orders", "method": {"name": "r²SCAN+rVV10", "program": "dft", "known_error": "On insulators without a U in our tests, it told rightly whether a magnet has a net moment or is an antiferromagnet in 124 of 135, missed measured ordered moments by 0.4 μB on average, and gave an order to 9 of 22 that really have none. Its competing phases and elements may have used one too. Put on one zero, their energies agreed within 0.13 meV per atom in nine of ten, but about one magnetic run in fifty ended in another state."}, "notes": ["The moments are spins alone, and a site's is that within a sphere whose radius is about 0.4 of its atom's shortest bond.", "A label such as O1 counts that element's sites, in the structure's order.", "Without a U, the gap in r²SCAN+rVV10 of a compound with moments on an open d shell can be several times too narrow."], "caution": "Some of these results are doubtful; see the notes after them.", "structure": {"cell": {"a": 6.176, "b": 6.095, "c": 9.068, "beta": 91.03}, "sites": [["Cu", "2a", 0, 0, 0], ["H", "4e", 0.2288, 0.0397, 0.4651], ["H", "4e", 0.3533, 0.199, 0.5719], ["H", "4e", 0.4109, 0.2309, 0.8375], ["Se", "4e", 0.2389, 0.7263, 0.2413], ["O", "4e", 0.1045, 0.5399, 0.6996], ["O", "4e", 0.208, 0.7215, 0.4264], ["O", "4e", 0.2753, 0.1917, 0.477], ["O", "4e", 0.5085, 0.668, 0.7488]], "relaxed_in": "r²SCAN+rVV10", "starting_structure": "a calculated one from the Materials Project"}, "values": {"magnetic_order": "antiferromagnetic", "kind_of_order_is_decided_in_this_method": true, "net_moment_μB_per_formula_unit": 0.0, "site_moments_μB": {"Cu": [0.69, -0.69], "O1": [0.06, -0.06], "O2": [0.05, -0.05]}, "list_of_orders": [{"order": "the ground state's order (spins opposed in all of the Cu–Cu pairs at 5.46 Å, none at 6.09 Å and none at 6.18 Å)", "energy_meV_per_magnetic_atom": -6.4}, {"order": "spins opposed in all of the Cu–Cu pairs at 5.46 Å, none at 6.09 Å and all at 6.18 Å", "energy_meV_per_magnetic_atom": -6.4}, {"order": "spins opposed in half of the Cu–Cu pairs at 5.46 Å, none at 6.09 Å and none at 6.18 Å", "energy_meV_per_magnetic_atom": -3.2}, {"order": "spins opposed in half of the Cu–Cu pairs at 5.46 Å, none at 6.09 Å and all at 6.18 Å", "energy_meV_per_magnetic_atom": -3.2}, {"order": "parallel spins", "energy_meV_per_magnetic_atom": 0}]}, "ground_state": {"method": "r²SCAN+rVV10", "program": "dft", "energy_above_hull_meV_per_atom": 0}, "notes_on_the_results": {"notes": ["By their coarse meshes of k-points, the list's energies can be several meV off.", "Spins are opposed in all of the Cu–Cu pairs at 5.46 Å and in none at 6.10 Å. The spins form alternating (001) layers, 4.5 Å apart.", "This is the lowest state found from nine collinear starts. The list's distances and energies, per Cu, are from rougher runs with fewer k-points, on the structure relaxed from parallel spins. With the two compared states relaxed and with the full k-points, this state lies 6.5 meV per Cu below parallel spins. The list leaves out further states, from −3.1 up."]}}